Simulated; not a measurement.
{"formula": "La2Cu2O2TeS", "space_group": "P4mm", "property": "spin–orbit splittings at the band edges", "method": {"name": "r²SCAN with spin–orbit coupling", "program": "dft", "known_error": "In our tests on 11 semiconductors with no atom heavier than tellurium, r²SCAN's split-off energies were typically 5% under the measured ones (in Carrier and Wei, arXiv:cond-mat/0403409), while its gaps are usually too narrow, and its spin splittings have had only one test against measurement (Sakano et al., arXiv:1205.3005)."}, "notes": ["The bands, and so the gap, were made self-consistent with spin–orbit coupling, with no atom moved.", "The remaining notes are on the crystal's structure and ground state.", "r²SCAN puts Cu's and Ag's filled d levels too high, so such a compound's gap is typically 0.6 to 1.1 eV too narrow, and can close.", "With spin–orbit coupling a gap in r²SCAN is usually too narrow, so it needn't be nearer the real one than the gap without."], "structure": {"cell": {"a": 4.075, "c": 9.011}, "sites": [["La", "1a", 0, 0, 0], ["La", "1b", 0.5, 0.5, 0.2725], ["Cu", "2c", 0.5, 0, 0.6798], ["O", "2c", 0.5, 0, 0.1371], ["Te", "1a", 0, 0, 0.488], ["S", "1b", 0.5, 0.5, 0.8194]], "relaxed_in": "r²SCAN", "starting_structure": "a calculated one from the Open Quantum Materials Database"}, "values": {"r²SCAN_gap_without_the_coupling_eV": 1.6, "r²SCAN_gap_with_the_coupling_eV": 1.47, "valence_top_at": "Γ", "conduction_bottom_at": "Γ", "valence_spin_splitting_meV": 0, "valence_spin_splitting_coefficient_α_eV_Å": 0.06, "conduction_spin_splitting_meV": 0, "conduction_spin_splitting_coefficient_α_eV_Å": "under 0.05"}, "ground_state": {"method": "r²SCAN", "program": "dft", "energy_above_hull_meV_per_atom": 25, "magnetic_order": "none"}, "notes_on_the_results": {"notes": ["Without the coupling, neither edge is a threefold level that lies clear of the other bands, so no split-off energy is given.", "Spins at the valence edge: the band's two branches lie within 1 meV of each other. Near Γ they part by 2αk, with a linear coefficient α of 0.06 eV Å across [0 0 1] and next to nothing along it. The two branches carry next to no spin.", "Spins at the conduction edge: the band's two branches lie within 1 meV of each other. Near Γ they have no splitting that is linear in k, or one with a coefficient under 0.05 eV Å. The fit gives about 0.016, which is too small to be resolved here."]}, "run_times": {"this_property": ["r²SCAN+SOC single point with band energies (8 atoms, 64 k-points, with a search for the band edges over many further k-points): 31 s on 16 vCPUs (AMD EPYC)."]}}